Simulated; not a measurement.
{"formula": "NaRhZrO4", "space_group": "Imma", "property": "point defect", "of": {"defect": "O vacancy", "site": ["O", "8h", 0, 0.0485, 0.2469]}, "method": {"name": "DD-RSH-CAM supercell at one k-point, with the atoms held where r²SCAN left them after a search in PBEsol, and corrected for its size", "program": "VASP 6.6.1, with our DFT code for the band gap and the permittivities, and pydefect 0.10.1 for the correction", "known_error": "Seven anion vacancies' levels were 0.2 eV from measured ones on average."}, "notes": ["Charges from +2 to −2 were calculated, in a supercell of 84 atoms whose images lie 10.7 Å apart. There, at one mean-value k-point, away from Γ, VASP relaxed eleven defect structures with PBEsol, and then, with r²SCAN, the best at each charge that the defect held. A relaxation stops, often at its first step in the second functional, once it is predicted to gain under 4 meV more in the first or 8 meV in the second, and that gain is counted. One that runs out of steps may have up to 50 meV left. The size correction (after Kumagai and Oba) uses a static permittivity of 17 to 20 by axis. Of two sites it is on the one that is lowest at a charge of +2, by 0.37 eV in PBEsol. Its other charges were started only there, and on another site its levels may differ.", "VASP then ran DD-RSH-CAM on four of the defect's structures and on the perfect cell, with the atoms held. Those are the states that were stable in r²SCAN or might become so, and the hybrid hasn't tested any other charge. The valence-band top is the perfect cell's highest level, moved by r²SCAN's step from its k-point to the true top, and the gap of 4.7 eV is DD-RSH-CAM's by our DFT code. DD-RSH-CAM's share of exact exchange falls from 100% at short range to 21% at long range, which is the inverse of the crystal's electronic permittivity, and is half way between at 0.4 Å. Where a band edge is made of d levels whose shell isn't full, DD-RSH-CAM's gap can be far too wide: by 1 to 3 eV in the monoxides from MnO to NiO (Liu et al., 2020, J. Phys.: Condens. Matter 32, 015502). In our tests it is 0.7 eV too wide in TiO₂, whose shell is empty, and in LiCoO₂, whose cobalt has no moment, it is 6.5 eV where HSE06 gives 4.2.", "The remaining notes are on the crystal's structure and ground state.", "In our tests on compounds of Rh, Ir, Pd, Pt or Au with oxygen or a halogen, the gap in r²SCAN was typically 30 to 50% narrower than HSE06's, which may itself be too wide."], "caution": "Some of these results are doubtful; see the notes after them.", "structure": {"cell": {"a": 6.469, "b": 6.528, "c": 8.451}, "sites": [["Na", "4e", 0, 0.25, 0.6178], ["Rh", "4c", 0.25, 0.25, 0.25], ["Zr", "4a", 0, 0, 0], ["O", "8h", 0, 0.0485, 0.2469], ["O", "8i", 0.2067, 0.25, 0.0043]], "relaxed_in": "r²SCAN", "starting_structure": "a calculated one from the Alexandria database"}, "values": {"host_band_gap_eV": 4.73, "stable_charges": [1, 0, -1, -2], "transition_levels": [{"charges": "+1/0", "above_valence_band_eV": 1.55, "below_conduction_band_eV": 3.19}, {"charges": "0/-1", "above_valence_band_eV": 2.51, "below_conduction_band_eV": 2.23}, {"charges": "-1/-2", "above_valence_band_eV": 3.84, "below_conduction_band_eV": 0.9}]}, "ground_state": {"method": "r²SCAN", "program": "our DFT code", "energy_above_hull_meV_per_atom": 107, "magnetic_order": "none"}, "notes_on_the_results": {"notes": ["As the Fermi level rises through the gap, the defect's charge goes from +1 to 0, then −1, then −2. (+1/0) lies 1.55 eV above the valence-band top and 3.19 eV below the conduction-band bottom. (0/−1) lies 2.51 eV above the valence-band top and 2.23 eV below the conduction-band bottom. (−1/−2) lies 3.84 eV above the valence-band top and 0.90 eV below the conduction-band bottom.", "Counting from the valence-band top, the study from r²SCAN's energies, in HSE06's gap of 3.1 eV, has (0/−1) at 1.82 eV; (−1/−2) at 2.43 eV. That puts (0/−1) 1.26 eV and (−1/−2) 0.65 eV below HSE06's conduction-band bottom.", "At a charge of +1, with one unpaired electron and 64% of the atoms' spin on two Rh, its 2 nearest Rh (at first 2.08 Å away) move about 0.1 Å inwards, its nearest Zr (at first 2.11 Å away) moves about 0.2 Å outwards, and its nearest Na (at first 2.26 Å away) moves about 0.1 Å inwards. At a charge of 0, its 2 nearest Rh (at first 2.08 Å away) move about 0.1 Å inwards, its nearest Zr (at first 2.11 Å away) moves about 0.2 Å outwards, and its nearest Na (at first 2.26 Å away) moves about 0.1 Å inwards. At a charge of −1, with one unpaired electron and 82% of the atoms' spin on two Rh, its 2 nearest Rh (at first 2.08 Å away) move about 0.15 Å inwards, its nearest Zr (at first 2.11 Å away) moves about 0.1 Å outwards, and its nearest Na (at first 2.26 Å away) moves about 0.15 Å inwards. At a charge of −2, its 2 nearest Rh (at first 2.08 Å away) move about 0.15 Å inwards, its nearest Zr (at first 2.11 Å away) moves about 0.1 Å inwards, and its nearest Na (at first 2.26 Å away) moves about 0.1 Å inwards.", "At a charge of +1, DD-RSH-CAM leaves a force of 2.3 eV/Å, net of any in the perfect cell, on an atom, so that state might gain up to some tenths of an eV by relaxing.", "In the study in r²SCAN, the last hole at a charge of +1 is bound hardly more deeply, if at all, than one that traps itself in the perfect crystal, which gains 0.28 eV with its self-interaction avoided. So it may belong or pass to the host, and that charge may not be stable. In the study in r²SCAN, the last electron at a charge of −2 is bound hardly more deeply, if at all, than one that traps itself in the perfect crystal, which gains at least 0.78 eV with its self-interaction avoided. So it may belong or pass to the host, and that charge may not be stable."]}, "run_times": {"this_property": ["Our DFT code, r²SCAN DFPT permittivity and Born charges with their ground state (14 atoms, 96 k-points, further k-points of its own for the field's response): 16 s on 16 vCPUs (Intel Xeon).", "Our DFT code, RPA@r²SCAN dielectric matrix at one q-point with its ground state (14 atoms, 4 k-points, 744 empty bands, 150 eV screening cutoff): 21 s on 16 vCPUs (Intel Xeon).", "Our DFT code, DD-RSH-CAM single point (14 atoms, 4×4×4 k-mesh): 46 s on 16 vCPUs (Intel Xeon).", "Our DFT code, DD-RSH-CAM's screened stand-in single point with band energies (14 atoms, 4×4×4 k-mesh, bands at 4 k-points): 90 s on 16 vCPUs (Intel Xeon).", "Our DFT code, r²SCAN single point (14 atoms, 4×4×4 k-mesh): 6 s on 4 vCPUs (Intel Xeon).", "Our DFT code, HSE06 single point with band energies (14 atoms, 4×4×4 k-mesh, bands at 4 k-points): 80 s on 16 vCPUs (Intel Xeon).", "Our DFT code, r²SCAN single point with band energies (14 atoms, 5×5×5 k-mesh, bands at 4 k-points): 10 s on 4 vCPUs (Intel Xeon).", "Our DFT code, r²SCAN DFPT Γ-point phonons, permittivity and Born charges with their ground state (14 atoms, 96 k-points, further k-points of its own for the field's response): 65 s on 16 vCPUs (Intel Xeon).", "pydefect, finite-size charge corrections, 15 runs: 2 to 3 s each on 4 vCPUs, summing to 37 s.", "Its runs, timed or not, include those on the perfect crystal, and the semilocal search for the defect's structures."]}}